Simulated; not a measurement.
{"material": "amorphous Al₂Sr₂O₅ on SiGe", "family": "amorphous insulators on silicon, germanium and other cubic channels", "design": {"channel": "SiGe", "host": "Sr", "guest": "Al", "share": 0.5, "nitrogen": 0}, "what": "one periodic stack of amorphous Al₂Sr₂O₅ and SiGe(001), with two interfaces", "formula": "Al28Sr28Ge44O86Si44", "method": "A stack is periodic, with two abrupt interfaces on SiGe(001), and has no native oxide, interlayer, hydrogen or fixed charge. The insulator has just enough extra anions to take the electrons of the faces' cut bonds. The channel is an unstrained, ordered cell of eight atoms, and not a random alloy. The insulator was melted and quenched between the faces by the learned potential PET-MAD, with every mass set to 25 u, under restraints that keep the channel whole, its back bonds free of anions, the anions apart and the film unpolarised. Then r²SCAN relaxed it for up to about eight steps at one k-point, with the channel's inner planes held, and lined up the two sides by the potentials at their atoms. The insulator's edges are medians over 6 cells of the glass alone, which PET-MAD quenched and r²SCAN relaxed. They are from PBE0 with 1/ε∞ of exact exchange, in one snapshot of PET-MAD's zero-point and 300 K vibrations. The channel's edges are HSE06's at r²SCAN's lattice, with the valence edge raised as spin–orbit coupling raises r²SCAN's. The code is our DFT code, but for the channel's lattice and spin–orbit shift and the glass's ε∞, which are VASP's.", "check_against_measurements": {"summary": "This method failed its check, against internal photoemission from one group on 12 channels and photoemission from seven groups on silicon. Between channels, a change in the insulator's conduction edge over the channel's valence edge was 0.68 eV off (root mean square), where 0.5 was allowed and predicting no change gives 0.70. A change of insulator was 0.69 eV off for electrons, against 0.64, and 0.87 for holes, against 0.92. Without silica, both were about twice as far off as predicting no change. Against internal photoemission, the conduction edges of insulators other than silica lay 0.5 eV too low on silicon, on average, and 0.5 eV too high on germanium. Barriers for holes were 0.7 eV too high on average, and Al₂O₃'s and HfO₂'s on silicon 0.9 to 2.3 eV too high. Nine of the alloy channels weren't compared, SiGe among them. The channel's gap, which the barrier for electrons subtracts, is unchecked, as are the density, the permittivity and the bonds.", "properties": {}}, "caveats": ["The potential feels no long-range field, and it sets where the ions near the interface end up, and so the interface's dipole. Melting eight pairs again in r²SCAN moved their mean barriers by up to 0.7 eV, and the standard errors leave that out.", "A stack has a gap if r²SCAN gives it over 0.3 eV at its one k-point. The others are averaged in, and the mean is unsound if they are the majority.", "By our own rule, a cell is partly crystallised if its cations' strongest Bragg peak is over half a perfect crystal's. Glassy ones have 0.15 to 0.4 of it, and some lie between.", "The hybrid's gaps of these glasses can miss those of real films by about 2 eV either way. Silica's is 9.9 eV against a measured 8.9 (Afanas'ev and Stesmans, 2000)."], "this_stack": {"electron_barrier_ev": 2.287, "hole_barrier_ev": 2.978, "r2scan_gap_at_one_k_point_ev": 0.211}, "mean_of_all_stacks": {"electron_barrier_ev": 2.245, "hole_barrier_ev": 3.019, "percent_with_a_gap": 80.0}, "partly_crystallised": false, "strongest_bragg_peak_of_the_cations": 0.236, "mean_atom_of_the_channel_faces": {"bonds_to_insulator_anions": 1.938, "bonds_to_insulator_cations": 0.0, "bonds_along_the_face": 0.0, "share_with_under_four_bonds": 0.062}, "largest_force_left_ev_angstrom": 0.277, "quench_ps": 13.8, "structure_from_learned_potential": {"lattice_angstrom": [[11.106, 0.0, 0.0], [0.0, 11.106, 0.0], [0.0, 0.0, 33.275]], "sites_fractional": [["Si", 0.9892, 0.9627, 0.4125], ["Ge", 0.2483, 0.2491, 0.4213], ["Si", 0.979, 0.4887, 0.4161], ["Ge", 0.2814, 0.7496, 0.4155], ["Si", 0.4819, 0.9787, 0.4147], ["Ge", 0.7851, 0.2561, 0.4154], ["Si", 0.49, 0.4434, 0.425], ["Ge", 0.7572, 0.7634, 0.4102], ["Si", 0.1263, 0.3776, 0.377], ["Ge", 0.3742, 0.1266, 0.3759], ["Si", 0.1298, 0.8585, 0.3729], ["Ge", 0.4015, 0.604, 0.3791], ["Si", 0.6243, 0.3588, 0.3771], ["Ge", 0.8962, 0.1183, 0.3736], ["Si", 0.6159, 0.8775, 0.3719], ["Ge", 0.8734, 0.6176, 0.3721], ["Si", 0.0097, 0.2536, 0.3334], ["Ge", 0.2468, 0.9994, 0.3341], ["Si", 0.0007, 0.7433, 0.3324], ["Ge", 0.2512, 0.5032, 0.3357], ["Si", 0.5016, 0.2445, 0.3338], ["Ge", 0.7491, 0.0043, 0.3338], ["Si", 0.5019, 0.7436, 0.3336], ["Ge", 0.7391, 0.4939, 0.334], ["Si", 0.1223, 0.125, 0.292], ["Ge", 0.3778, 0.375, 0.292], ["Si", 0.1223, 0.625, 0.292], ["Ge", 0.3778, 0.875, 0.292], ["Si", 0.6223, 0.125, 0.292], ["Ge", 0.8778, 0.375, 0.292], ["Si", 0.6223, 0.625, 0.292], ["Ge", 0.8778, 0.875, 0.292], ["Si", 0.0027, 0.0, 0.2503], ["Ge", 0.2472, 0.25, 0.2503], ["Si", 0.0027, 0.5, 0.2503], ["Ge", 0.2472, 0.75, 0.2503], ["Si", 0.5027, 0.0, 0.2503], ["Ge", 0.7472, 0.25, 0.2503], ["Si", 0.5027, 0.5, 0.2503], ["Ge", 0.7472, 0.75, 0.2503], ["Si", 0.1223, 0.375, 0.2086], ["Ge", 0.3778, 0.125, 0.2086], ["Si", 0.1223, 0.875, 0.2086], ["Ge", 0.3778, 0.625, 0.2086], ["Si", 0.6223, 0.375, 0.2086], ["Ge", 0.8778, 0.125, 0.2086], ["Si", 0.6223, 0.875, 0.2086], ["Ge", 0.8778, 0.625, 0.2086], ["Si", 0.0027, 0.25, 0.1669], ["Ge", 0.2472, 0.0, 0.1669], ["Si", 0.0027, 0.75, 0.1669], ["Ge", 0.2472, 0.5, 0.1669], ["Si", 0.5027, 0.25, 0.1669], ["Ge", 0.7472, 0.0, 0.1669], ["Si", 0.5027, 0.75, 0.1669], ["Ge", 0.7472, 0.5, 0.1669], ["Si", 0.1223, 0.125, 0.1252], ["Ge", 0.3778, 0.375, 0.1252], ["Si", 0.1223, 0.625, 0.1252], ["Ge", 0.3778, 0.875, 0.1252], ["Si", 0.6223, 0.125, 0.1252], ["Ge", 0.8778, 0.375, 0.1252], ["Si", 0.6223, 0.625, 0.1252], ["Ge", 0.8778, 0.875, 0.1252], ["Si", 0.0055, 0.0029, 0.084], ["Ge", 0.2467, 0.2506, 0.0795], ["Si", 0.0058, 0.5, 0.0803], ["Ge", 0.2482, 0.7479, 0.0811], ["Si", 0.5017, 0.0034, 0.0823], ["Ge", 0.7421, 0.2525, 0.0845], ["Si", 0.5009, 0.5045, 0.0818], ["Ge", 0.7448, 0.7467, 0.0818], ["Si", 0.1229, 0.3763, 0.0341], ["Ge", 0.3889, 0.133, 0.0372], ["Si", 0.1245, 0.8813, 0.0407], ["Ge", 0.3829, 0.6291, 0.0364], ["Si", 0.6171, 0.3738, 0.0412], ["Ge", 0.8806, 0.1343, 0.0461], ["Si", 0.6145, 0.8721, 0.0409], ["Ge", 0.8786, 0.6259, 0.0385], ["Si", 0.9726, 0.263, 0.998], ["Ge", 0.2742, 0.9873, 0.9978], ["Si", 0.9778, 0.7835, 0.0007], ["Ge", 0.2733, 0.4914, 0.99], ["Si", 0.4895, 0.2795, 0.9924], ["Ge", 0.7581, 0.9977, 0.0074], ["Si", 0.486, 0.7714, 0.9926], ["Ge", 0.757, 0.4772, 0.9979], ["Sr", 0.9259, 0.5725, 0.9211], ["O", 0.6249, 0.4985, 0.7951], ["O", 0.9152, 0.966, 0.806], ["O", 0.6135, 0.0703, 0.6315], ["Sr", 0.9226, 0.4225, 0.5084], ["Sr", 0.9779, 0.7739, 0.4875], ["O", 0.6303, 0.9138, 0.8944], ["O", 0.7628, 0.5393, 0.7233], ["Al", 0.9519, 0.8693, 0.6673], ["O", 0.0257, 0.7434, 0.9577], ["Al", 0.5636, 0.0861, 0.7495], ["O", 0.8147, 0.3274, 0.7982], ["Al", 0.691, 0.6102, 0.7641], ["O", 0.5919, 0.6659, 0.8671], ["O", 0.1476, 0.7877, 0.5335], ["O", 0.6211, 0.3224, 0.8604], ["O", 0.552, 0.931, 0.7633], ["O", 0.0592, 0.948, 0.877], ["O", 0.8975, 0.1641, 0.5376], ["O", 0.6138, 0.7832, 0.5951], ["Al", 0.6924, 0.7447, 0.5101], ["Sr", 0.7678, 0.2374, 0.9264], ["Al", 0.4923, 0.4478, 0.7697], ["Al", 0.7151, 0.4048, 0.8277], ["Sr", 0.3222, 0.2942, 0.5158], ["O", 0.4148, 0.3383, 0.6516], ["O", 0.0795, 0.175, 0.8344], ["O", 0.3726, 0.8845, 0.4265], ["O", 0.8213, 0.7944, 0.5359], ["O", 0.0423, 0.1641, 0.6089], ["O", 0.7113, 0.4935, 0.9478], ["O", 0.8016, 0.5072, 0.8562], ["O", 0.1565, 0.5866, 0.7111], ["O", 0.7417, 0.3744, 0.659], ["O", 0.947, 0.8014, 0.7152], ["Sr", 0.8071, 0.6463, 0.5916], ["O", 0.3809, 0.8687, 0.9796], ["O", 0.6184, 0.5976, 0.6514], ["Al", 0.7449, 0.6575, 0.8512], ["O", 0.0835, 0.3934, 0.9009], ["Sr", 0.2326, 0.9552, 0.4867], ["O", 0.9729, 0.496, 0.5792], ["O", 0.2082, 0.7108, 0.8006], ["O", 0.3771, 0.5546, 0.7757], ["O", 0.5914, 0.8614, 0.679], ["O", 0.0817, 0.9599, 0.6698], ["Al", 0.9837, 0.0532, 0.8449], ["O", 0.5386, 0.7189, 0.9507], ["O", 0.4282, 0.9495, 0.5771], ["Sr", 0.7569, 0.9676, 0.5797], ["Sr", 0.1635, 0.8024, 0.7366], ["Sr", 0.811, 0.2896, 0.7318], ["O", 0.4489, 0.14, 0.7166], ["O", 0.3935, 0.0761, 0.5141], ["O", 0.2042, 0.4109, 0.611], ["O", 0.2429, 0.7159, 0.4654], ["O", 0.6978, 0.0754, 0.718], ["Sr", 0.0135, 0.771, 0.8347], ["O", 0.5375, 0.4353, 0.7182], ["O", 0.7313, 0.722, 0.4595], ["Sr", 0.9528, 0.341, 0.6367], ["O", 0.0069, 0.3804, 0.7062], ["Al", 0.1209, 0.4505, 0.5683], ["O", 0.8758, 0.3673, 0.9827], ["O", 0.4933, 0.404, 0.5465], ["O", 0.4539, 0.3175, 0.7929], ["Sr", 0.4309, 0.7467, 0.8158], ["O", 0.8806, 0.8662, 0.4191], ["Sr", 0.9494, 0.6001, 0.6914], ["Al", 0.5225, 0.2328, 0.8305], ["Al", 0.6094, 0.4584, 0.5165], ["O", 0.0465, 0.9826, 0.4553], ["O", 0.2191, 0.5369, 0.5385], ["Al", 0.1382, 0.4362, 0.7305], ["O", 0.27, 0.5457, 0.9393], ["O", 0.844, 0.7404, 0.8797], ["O", 0.7674, 0.7035, 0.7988], ["Al", 0.5393, 0.0185, 0.5067], ["Sr", 0.4062, 0.9862, 0.6541], ["O", 0.6492, 0.1021, 0.5323], ["Sr", 0.5784, 0.2617, 0.603], ["Sr", 0.2594, 0.2616, 0.8089], ["O", 0.5777, 0.8598, 0.5176], ["O", 0.7222, 0.0528, 0.9604], ["O", 0.8687, 0.8798, 0.9925], ["O", 0.353, 0.2058, 0.5844], ["Sr", 0.4652, 0.0478, 0.9171], ["O", 0.5608, 0.4753, 0.4648], ["O", 0.3899, 0.7086, 0.5435], ["Sr", 0.1351, 0.1746, 0.9088], ["Al", 0.2894, 0.2851, 0.6243], ["Al", 0.2531, 0.6799, 0.5186], ["O", 0.4013, 0.721, 0.6346], ["O", 0.3901, 0.3808, 0.9779], ["Sr", 0.7975, 0.8872, 0.7542], ["Al", 0.1868, 0.5105, 0.8938], ["Al", 0.0493, 0.1733, 0.5547], ["O", 0.9685, 0.748, 0.6331], ["O", 0.5726, 0.6926, 0.7431], ["Al", 0.2407, 0.5553, 0.8045], ["O", 0.8239, 0.951, 0.6535], ["O", 0.5521, 0.0255, 0.4531], ["Al", 0.6581, 0.4836, 0.6862], ["Al", 0.6861, 0.0024, 0.671], ["O", 0.2801, 0.4846, 0.8511], ["O", 0.2453, 0.1803, 0.6625], ["O", 0.7651, 0.1874, 0.4609], ["Sr", 0.1746, 0.7893, 0.6061], ["O", 0.1726, 0.0878, 0.5384], ["Sr", 0.9883, 0.376, 0.8346], ["O", 0.2508, 0.0334, 0.9479], ["O", 0.3713, 0.3633, 0.4347], ["Al", 0.4908, 0.8165, 0.562], ["O", 0.401, 0.8238, 0.8834], ["O", 0.1323, 0.4522, 0.784], ["O", 0.9911, 0.1792, 0.9599], ["O", 0.6706, 0.5987, 0.5299], ["O", 0.0979, 0.3202, 0.5383], ["O", 0.2314, 0.9948, 0.6089], ["Al", 0.3143, 0.0589, 0.5662], ["Al", 0.5134, 0.8271, 0.7266], ["O", 0.0087, 0.5626, 0.4559], ["Sr", 0.3718, 0.5851, 0.7008], ["O", 0.4093, 0.165, 0.8583], ["Al", 0.7598, 0.1973, 0.5134], ["Al", 0.545, 0.7839, 0.9006], ["O", 0.7258, 0.3503, 0.5229], ["Al", 0.1365, 0.0766, 0.6403], ["Sr", 0.4017, 0.5394, 0.5913], ["Sr", 0.8604, 0.9192, 0.9197], ["Sr", 0.712, 0.0057, 0.8373], ["Sr", 0.5185, 0.4765, 0.9128], ["Al", 0.557, 0.74, 0.6424], ["O", 0.1022, 0.6377, 0.8819], ["O", 0.3636, 0.8211, 0.7139], ["O", 0.5486, 0.2413, 0.9505], ["O", 0.8612, 0.1075, 0.8752], ["O", 0.2725, 0.3527, 0.7251], ["O", 0.6067, 0.1437, 0.796], ["Al", 0.3667, 0.2617, 0.6975], ["O", 0.8869, 0.379, 0.4298], ["Sr", 0.2062, 0.8114, 0.9163]]}, "structure_after_r2scan": {"lattice_angstrom": [[11.106, 0.0, 0.0], [0.0, 11.106, 0.0], [0.0, 0.0, 33.275]], "sites_fractional": [["Si", 0.9794, 0.9679, 0.4149], ["Ge", 0.2455, 0.2521, 0.4245], ["Si", 0.9736, 0.489, 0.42], ["Ge", 0.272, 0.7572, 0.4181], ["Si", 0.4793, 0.9783, 0.4187], ["Ge", 0.7766, 0.2607, 0.4181], ["Si", 0.4831, 0.4496, 0.4265], ["Ge", 0.7514, 0.7647, 0.414], ["Si", 0.1229, 0.3778, 0.3784], ["Ge", 0.3728, 0.1285, 0.3776], ["Si", 0.1245, 0.8655, 0.3744], ["Ge", 0.3916, 0.6086, 0.3809], ["Si", 0.6191, 0.3631, 0.3783], ["Ge", 0.8872, 0.1225, 0.3748], ["Si", 0.6126, 0.8779, 0.3738], ["Ge", 0.8702, 0.6194, 0.3742], ["Si", 0.0072, 0.2534, 0.3348], ["Ge", 0.2474, 0.9998, 0.3351], ["Si", 0.9999, 0.7443, 0.3341], ["Ge", 0.2475, 0.5014, 0.3365], ["Si", 0.5009, 0.2439, 0.3348], ["Ge", 0.7469, 0.0024, 0.3348], ["Si", 0.4999, 0.7432, 0.3351], ["Ge", 0.7387, 0.4941, 0.335], ["Si", 0.1223, 0.125, 0.292], ["Ge", 0.3778, 0.375, 0.292], ["Si", 0.1223, 0.625, 0.292], ["Ge", 0.3778, 0.875, 0.292], ["Si", 0.6223, 0.125, 0.292], ["Ge", 0.8778, 0.375, 0.292], ["Si", 0.6223, 0.625, 0.292], ["Ge", 0.8778, 0.875, 0.292], ["Si", 0.0027, 0.0, 0.2503], ["Ge", 0.2472, 0.25, 0.2503], ["Si", 0.0027, 0.5, 0.2503], ["Ge", 0.2472, 0.75, 0.2503], ["Si", 0.5027, 0.0, 0.2503], ["Ge", 0.7472, 0.25, 0.2503], ["Si", 0.5027, 0.5, 0.2503], ["Ge", 0.7472, 0.75, 0.2503], ["Si", 0.1223, 0.375, 0.2086], ["Ge", 0.3778, 0.125, 0.2086], ["Si", 0.1223, 0.875, 0.2086], ["Ge", 0.3778, 0.625, 0.2086], ["Si", 0.6223, 0.375, 0.2086], ["Ge", 0.8778, 0.125, 0.2086], ["Si", 0.6223, 0.875, 0.2086], ["Ge", 0.8778, 0.625, 0.2086], ["Si", 0.0027, 0.25, 0.1669], ["Ge", 0.2472, 0.0, 0.1669], ["Si", 0.0027, 0.75, 0.1669], ["Ge", 0.2472, 0.5, 0.1669], ["Si", 0.5027, 0.25, 0.1669], ["Ge", 0.7472, 0.0, 0.1669], ["Si", 0.5027, 0.75, 0.1669], ["Ge", 0.7472, 0.5, 0.1669], ["Si", 0.1223, 0.125, 0.1252], ["Ge", 0.3778, 0.375, 0.1252], ["Si", 0.1223, 0.625, 0.1252], ["Ge", 0.3778, 0.875, 0.1252], ["Si", 0.6223, 0.125, 0.1252], ["Ge", 0.8778, 0.375, 0.1252], ["Si", 0.6223, 0.625, 0.1252], ["Ge", 0.8778, 0.875, 0.1252], ["Si", 0.0056, 0.0026, 0.0852], ["Ge", 0.246, 0.2524, 0.0814], ["Si", 0.0039, 0.5024, 0.0817], ["Ge", 0.2497, 0.7479, 0.0818], ["Si", 0.5013, 0.0041, 0.0832], ["Ge", 0.7456, 0.2491, 0.0854], ["Si", 0.5002, 0.5048, 0.0827], ["Ge", 0.7443, 0.7482, 0.0834], ["Si", 0.1253, 0.3812, 0.0371], ["Ge", 0.3842, 0.1335, 0.0397], ["Si", 0.1231, 0.8802, 0.0427], ["Ge", 0.387, 0.6331, 0.0365], ["Si", 0.6179, 0.371, 0.0443], ["Ge", 0.8866, 0.1343, 0.0461], ["Si", 0.6207, 0.8775, 0.0425], ["Ge", 0.8757, 0.6277, 0.0406], ["Si", 0.9804, 0.2709, 0.0005], ["Ge", 0.2676, 0.9898, 0.0006], ["Si", 0.9798, 0.7798, 0.0033], ["Ge", 0.2746, 0.4921, 0.9928], ["Si", 0.4889, 0.2772, 0.9972], ["Ge", 0.7683, 0.9942, 0.0079], ["Si", 0.4911, 0.7825, 0.9951], ["Ge", 0.7534, 0.4783, 0.0021], ["Sr", 0.9306, 0.5638, 0.9252], ["O", 0.6033, 0.4849, 0.7993], ["O", 0.8786, 0.9661, 0.8143], ["O", 0.5892, 0.0796, 0.6407], ["Sr", 0.9118, 0.4258, 0.5122], ["Sr", 0.965, 0.7835, 0.4902], ["O", 0.6291, 0.9285, 0.8898], ["O", 0.7339, 0.5303, 0.7266], ["Al", 0.928, 0.8777, 0.6732], ["O", 0.0388, 0.7246, 0.9642], ["Al", 0.5095, 0.0757, 0.7559], ["O", 0.775, 0.2904, 0.805], ["Al", 0.6772, 0.5987, 0.7703], ["O", 0.5857, 0.6674, 0.8707], ["O", 0.1361, 0.8163, 0.5341], ["O", 0.5857, 0.3076, 0.8648], ["O", 0.4846, 0.9237, 0.7672], ["O", 0.0471, 0.9427, 0.8781], ["O", 0.8941, 0.1947, 0.5354], ["O", 0.6009, 0.7806, 0.6015], ["Al", 0.6818, 0.7515, 0.5147], ["Sr", 0.7666, 0.2449, 0.9325], ["Al", 0.4649, 0.4436, 0.7742], ["Al", 0.6852, 0.387, 0.8327], ["Sr", 0.3126, 0.2982, 0.5167], ["O", 0.3953, 0.3355, 0.6564], ["O", 0.0709, 0.1614, 0.8295], ["O", 0.3683, 0.8868, 0.4304], ["O", 0.8111, 0.7979, 0.5415], ["O", 0.025, 0.1719, 0.6082], ["O", 0.7019, 0.4889, 0.9528], ["O", 0.7751, 0.4825, 0.8624], ["O", 0.1248, 0.5796, 0.7142], ["O", 0.7113, 0.3848, 0.659], ["O", 0.9274, 0.8086, 0.7213], ["Sr", 0.7932, 0.6469, 0.5936], ["O", 0.3811, 0.8757, 0.9855], ["O", 0.5525, 0.5963, 0.6623], ["Al", 0.738, 0.6395, 0.8564], ["O", 0.0865, 0.3995, 0.8961], ["Sr", 0.2205, 0.9742, 0.4857], ["O", 0.9565, 0.4967, 0.5868], ["O", 0.1853, 0.7061, 0.8015], ["O", 0.3594, 0.5597, 0.7729], ["O", 0.5678, 0.861, 0.6845], ["O", 0.0618, 0.963, 0.6682], ["Al", 0.9732, 0.05, 0.8472], ["O", 0.5485, 0.7411, 0.9527], ["O", 0.4287, 0.9682, 0.5807], ["Sr", 0.7289, 0.9646, 0.5876], ["Sr", 0.1507, 0.7886, 0.737], ["Sr", 0.7672, 0.2916, 0.7349], ["O", 0.3932, 0.1351, 0.7248], ["O", 0.3875, 0.0826, 0.5164], ["O", 0.1968, 0.425, 0.6154], ["O", 0.2262, 0.7254, 0.4675], ["O", 0.6521, 0.0708, 0.7288], ["Sr", 0.9968, 0.7623, 0.8367], ["O", 0.5175, 0.4173, 0.7246], ["O", 0.7279, 0.7329, 0.4645], ["Sr", 0.9251, 0.3397, 0.6404], ["O", 0.97, 0.3772, 0.713], ["Al", 0.1071, 0.4657, 0.5741], ["O", 0.8763, 0.3718, 0.9882], ["O", 0.4766, 0.4143, 0.548], ["O", 0.3969, 0.3384, 0.8041], ["Sr", 0.4096, 0.745, 0.8212], ["O", 0.8753, 0.8667, 0.4212], ["Sr", 0.9184, 0.605, 0.6959], ["Al", 0.4608, 0.241, 0.8388], ["Al", 0.595, 0.4667, 0.5183], ["O", 0.0287, 0.9932, 0.4585], ["O", 0.1921, 0.5737, 0.5484], ["Al", 0.1053, 0.4332, 0.7347], ["O", 0.2707, 0.5364, 0.9414], ["O", 0.8364, 0.7186, 0.8862], ["O", 0.7751, 0.6715, 0.8043], ["Al", 0.5334, 0.0225, 0.5114], ["Sr", 0.384, 0.983, 0.6544], ["O", 0.6443, 0.1082, 0.5374], ["Sr", 0.5607, 0.2645, 0.6047], ["Sr", 0.2334, 0.2147, 0.7892], ["O", 0.5721, 0.8674, 0.5255], ["O", 0.7273, 0.052, 0.962], ["O", 0.8749, 0.8764, 0.9906], ["O", 0.3413, 0.2137, 0.5863], ["Sr", 0.4532, 0.0484, 0.919], ["O", 0.553, 0.4851, 0.4664], ["O", 0.3794, 0.7244, 0.5428], ["Sr", 0.1467, 0.1809, 0.9044], ["Al", 0.274, 0.2918, 0.6251], ["Al", 0.2376, 0.7029, 0.5211], ["O", 0.3808, 0.7525, 0.6271], ["O", 0.3931, 0.382, 0.9838], ["Sr", 0.7657, 0.8709, 0.7634], ["Al", 0.1871, 0.5211, 0.8934], ["Al", 0.0422, 0.1908, 0.5545], ["O", 0.9346, 0.7552, 0.6388], ["O", 0.579, 0.7095, 0.755], ["Al", 0.2305, 0.5521, 0.8055], ["O", 0.8003, 0.9655, 0.6638], ["O", 0.548, 0.0211, 0.458], ["Al", 0.6236, 0.4807, 0.6898], ["Al", 0.6576, 0.0056, 0.6799], ["O", 0.2942, 0.5301, 0.8545], ["O", 0.2214, 0.1828, 0.6618], ["O", 0.7442, 0.1935, 0.4631], ["Sr", 0.1417, 0.7968, 0.6064], ["O", 0.1668, 0.1078, 0.5384], ["Sr", 0.9685, 0.3532, 0.8363], ["O", 0.2414, 0.0319, 0.951], ["O", 0.3676, 0.3664, 0.4383], ["Al", 0.4744, 0.8239, 0.5686], ["O", 0.3982, 0.8325, 0.8888], ["O", 0.1192, 0.4436, 0.7887], ["O", 0.0083, 0.1975, 0.9612], ["O", 0.655, 0.6058, 0.5338], ["O", 0.0965, 0.3394, 0.5422], ["O", 0.2158, 0.9987, 0.6074], ["Al", 0.3056, 0.0669, 0.5668], ["Al", 0.4878, 0.8128, 0.7306], ["O", 0.0023, 0.5626, 0.4601], ["Sr", 0.3405, 0.5577, 0.6983], ["O", 0.3549, 0.1759, 0.8699], ["Al", 0.748, 0.2072, 0.5154], ["Al", 0.5479, 0.7968, 0.9003], ["O", 0.7101, 0.3587, 0.5258], ["Al", 0.1171, 0.0787, 0.638], ["Sr", 0.3851, 0.556, 0.5906], ["Sr", 0.841, 0.9173, 0.9157], ["Sr", 0.7033, 0.083, 0.8379], ["Sr", 0.5052, 0.4893, 0.9141], ["Al", 0.5277, 0.7448, 0.6469], ["O", 0.0956, 0.6466, 0.8869], ["O", 0.3487, 0.7802, 0.7112], ["O", 0.5468, 0.2302, 0.9564], ["O", 0.871, 0.1309, 0.8798], ["O", 0.2364, 0.3458, 0.7255], ["O", 0.524, 0.1408, 0.8029], ["Al", 0.332, 0.255, 0.698], ["O", 0.8808, 0.3799, 0.4336], ["Sr", 0.1953, 0.8196, 0.9175]]}, "definitions": "The barrier for holes is the channel's valence edge less the insulator's, and that for electrons is the insulator's conduction edge less the channel's. By our own rule, the glass's valence edge passes over one filled level for every 20 anions, which in oxides usually puts it 0.2 to 0.7 eV under the highest, and with nitrogen can put it further. Its conduction edge passes over up to as many empty levels that are spread over fewer than ten atoms.", "run_times": ["r²SCAN and HSE06 on the channel's crystal in our DFT code (8 atoms): 40 s on 16 vCPUs (AMD EPYC).", "melt, quench and vibrations of the glass with PET-MAD, 6 runs (108 atoms): 1,453 to 2,055 s each on 4 vCPUs (AMD EPYC).", "r²SCAN relaxation of the glass in our DFT code, 6 runs (108 atoms): 130 to 742 s each on 16 vCPUs (AMD EPYC).", "levels of the glass in our DFT code, once with HSE06 and twice with dielectric-dependent PBE0, 6 runs (108 atoms): 203 to 327 s each on 16 vCPUs (AMD EPYC).", "melt and quench of the insulator on the channel with PET-MAD, 10 runs (230 atoms): 912 to 2,206 s each on 16 vCPUs (AMD EPYC).", "r²SCAN relaxation of the stack in our DFT code, 10 runs (230 atoms): 194 to 868 s each on 16 vCPUs (AMD EPYC, Intel Xeon)."]}